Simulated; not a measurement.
{"formula": "Sr2AgRuO6", "space_group": "R3", "property": "orbital make-up of the electronic states", "method": {"name": "r²SCAN, with Löwdin's projections of the states", "program": "our DFT code", "known_error": "In our tests on 61 crystals, our DFT code and VASP agreed within 0.05 eV on a centre and 1 point on a share nine times in ten, but another choice of orbitals often changes a share by 10 to 60% of itself, and typically moves a centre by 0.1 eV, or by 0.3 for an early metal's d and 0.7 for a metal's p."}, "notes": ["Our DFT code projects the states on free atoms' orbitals, made orthogonal by Löwdin's method, and our own script averages over energy, so counts and shares are approximate.", "A shell's centre is the mean energy of the middle 80% of its filled states, over all its element's atoms, and its marks are the means around their 10% and 90% points. Its count includes its share of the bonds, so a formally empty shell has one too.", "What a shell has below the lowest energy that is counted, as in the 2s bands of N, O and F, is left out, so its count can be short.", "Energies are from the valence-band top, and states are counted down to −12 eV. A shell may have gaps between its marks, so its centre is a mean and needn't be a level. Weight in a distant band can pull a mark far out, and the centre too.", "The shares of the highest filled and the lowest empty state are means over any states that are degenerate with them. Those within 0.3 eV can differ, since a flatter band nearby can outweigh that state.", "The rest of the states lies in shells that aren't named, such as most elements' outer s, or in no orbital, as between the atoms. Most metals' empty p shells aren't projected on, so their neighbours' counts and shares take in part of that weight.", "The empty d shell of Sr is projected on for the shares, and not for the counts.", "The d shell of Sr is wide enough to take in part of the neighbours' states, so its weight in the filled states can be too high.", "The remaining notes are on the crystal's structure and ground state.", "r²SCAN can choose the wrong magnetic order, or give one to a crystal that really has none."], "caution": "The crystal's structure or ground state is in some doubt; see the notes after the results.", "structure": {"cell": {"a": 5.796, "c": 13.63}, "sites": [["Ag", "3a", 0, 0, 0], ["Sr", "3a", 0, 0, 0.2524], ["Sr", "3a", 0, 0, 0.7505], ["Ru", "3a", 0, 0, 0.5062], ["O", "9b", 0.0428, 0.6025, 0.2634], ["O", "9b", 0.1087, 0.353, 0.1032]], "relaxed_in": "r²SCAN", "starting_structure": "a calculated one from the Alexandria database"}, "values": {"filled_shells": {"Ag 4d": {"electrons_per_atom": 9.3, "centre_eV": -3.57, "lower_mark_eV": -5.5, "upper_mark_eV": -1.1}, "Ru 4d": {"electrons_per_atom": 5.5, "centre_eV": -4.74, "lower_mark_eV": -6.4, "upper_mark_eV": -0.4}, "O 2p": {"electrons_per_atom": 5.0, "centre_eV": -2.85, "lower_mark_eV": -5.7, "upper_mark_eV": -0.9}}, "shares_within_0.3_eV_of_the_valence_band_top_percent": {"O 2p": 54, "Ru 4d": 32, "Ag 4d": 8, "Sr 4d": 3, "the rest": 4}, "shares_within_0.3_eV_of_the_conduction_band_bottom_percent": {"O 2p": 53, "Ru 4d": 21, "Ag 4d": 19, "Sr 4d": 3, "the rest": 4}, "shares_of_the_highest_filled_state_percent": {"O 2p": 55, "Ru 4d": 38, "Sr 4d": 3, "Ag 4d": 1, "the rest": 3}, "shares_of_the_lowest_empty_state_percent": {"O 2p": 50, "Ag 4d": 21, "Ru 4d": 20, "Sr 4d": 4, "the rest": 5}, "other_spins_edge_below_the_valence_band_top_eV": 0.17, "other_spins_edge_above_the_conduction_band_bottom_eV": 0.86, "top_and_bottom_have_opposite_spins": false}, "ground_state": {"method": "r²SCAN", "program": "our DFT code", "energy_above_hull_meV_per_atom": 71, "magnetic_order": "ferrimagnetic"}, "notes_on_the_results": {"notes": ["The remaining notes are on the crystal's structure and ground state.", "Without a U, the gap in r²SCAN of a compound with moments on an open d shell can be several times too narrow.", "The ground state leaves out spin–orbit coupling, which is strong on Ru, and can change or remove the moments, and with them the order and any gap."]}, "run_times": {"this_property": ["Our DFT code, r²SCAN single point with density of states, 2 runs (10 atoms, 6×6×6 k-mesh, 12×12×12 k-mesh for the density of states, spin-polarised): 54 to 58 s each on 16 vCPUs (AMD EPYC).", "Of these, the runs added for the analysis of the shells (methods run: r²SCAN) used 15 vCPU-minutes.", "Of these, the runs added for the analysis of the band edges (methods run: r²SCAN) used 14 vCPU-minutes.", "A calculation may also rest on runs that weren't added for it."]}}